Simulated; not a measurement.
{"step": "SiOCH(CH2N(CH3)2)(CH3)* → dmap* + Si*", "abbreviations": {"dmap": "1-dimethylamino-2-propoxide, C5H12NO"}, "face": "NiSi(010)", "about": "Part of a network of reactions for the thermal atomic layer deposition of NiSi on itself. The slab was cut from the crystal at rev-vdW-DF2's lattice (a = 5.156, b = 3.364, c = 5.600 Å), and is 6.7 Å thick, with its lowest 40% of atoms held and Ni and Si outermost. In rev-vdW-DF2 its surface energy is 16% above that of the lowest face that was tried, (111), at chemical potentials midway between those of the film's equilibria with its two neighbouring solids. In rev-vdW-DF2's tests of this slab with Cl, CO and an adatom, a finer k-mesh than the energies' moved an energy of adsorption by up to 0.01 eV (0.9%), a wider cell (where the site was the same) by 0.05 eV (3.9%), and more held layers by 0.03 eV (2.3%), where the percentages are of those energies' mean size. Large adsorbates in the wide cell also shift the top atoms sideways, by up to 0.5 Å, which those tests don't cover. ", "method": "Plane-wave PAW DFT in our DFT code. rev-vdW-DF2 made the structures and vibrations, from starts that learned potentials proposed, and r²SCAN+rVV10, optB88-vdW and RPBE are single points on those structures. optB88-vdW is close kin to rev-vdW-DF2, so their agreement shows little, and RPBE has no dispersion, so it binds large fragments too weakly. A star marks what is adsorbed. Each fragment is alone in its cell on a clean face, where a film that grows is crowded and rough. Energies are electronic, with no zero-point energy unless they say so. The slab is Ni40Si40, with its lowest 32 atoms held, in a cell of 1.16 nm² by 25 Å, with a dipole correction. Its k-mesh is 2×2 shifted for structures and 3×3 shifted for energies, which are extrapolated from a Gaussian smearing of 0.2 eV. Each energy had a search for lower electronic states. rev-vdW-DF2's also tested for a magnet, and the other methods have spin only where it found one. Wavenumbers are with the slab held still, so by the reduced mass the stretch of a bond to one of its atoms is too low, by up to about half where that atom is much the lighter. Reactants and products are each at their lowest found, and apart, from runs that aren't among those timed here. Atoms count as bonded within 1.22 times the sum of their covalent radii plus 0.1 Å, and hollows of different stacking aren't told apart.", "search": "The learned potential PET-MAD began 18 scans and 40 guesses with the bonds half made, and refined the lowest, which it also tried at 24 other places. Another learned potential climbed from 32 copies of the lowest tops. DFT tried 2 of the lowest paths, and a lower one may exist. Moves between sites and conformers are taken to be faster than the step. One calculator jumped between all these structures, which is the likely cause of any warning on its trajectory's energy.", "known_errors": ["Against 15 barriers of small molecules on Ru, Rh, Ir and NiAl, derived from measurements (three are those of functionals that match molecular beams, one of them RPBE), the mean absolute error was 0.41 eV (46% of the mean size) in rev-vdW-DF2, 0.50 (55%) in r²SCAN+rVV10, 0.35 (39%) in optB88-vdW and 0.16 (18%) in RPBE. On average rev-vdW-DF2 put the 7 from the gas 0.56 eV (77%) too low, the 5 splittings on the surface 0.29 eV (31%) too low and the 3 recombinations 0.28 eV (22%) too high. In rev-vdW-DF2, 29 differences between them of over 0.2 eV (0.87 on average) were 58% off, and 86% had the right sign. So rev-vdW-DF2 missed our pass mark (0.2 eV and 25%, with differences under 50% off and 85% right in sign). RPBE met it. Trends between faces are barely tested. No measured case had a halogen, a precursor or a large ligand, or was on Mo or a silicide.", "A random 162 steps were searched again on PET-MAD alone, about three times as hard and from another seed. In rev-vdW-DF2 its top was over 0.1 eV lower (about 14% of a typical barrier) in 24, and that much higher in 11. Only 10 of the lower ones were converged saddles that lead to the products, and those were at most 0.5 eV lower.", "As a test of the program alone, VASP made r²SCAN+rVV10 single points on the same structures for 1099 steps of smaller fragments without spin. Its barriers differed from our DFT code's by a mean 0.004 eV (0.6% of their mean size), and by at most 0.03."], "outcome": "The top is a saddle that was converged on DFT's forces, with a negative curvature along its mode. DFT relaxations from its two sides gave the structures before and after it. Those could stop at 0.05 eV/Å, so either may be a shelf and no true minimum.", "top_above_the_reactants_eV": {"rev-vdW-DF2": 0.83, "r²SCAN+rVV10": 0.97, "optB88-vdW": 0.81, "RPBE": 0.89, "range": "0.16 eV, 18% of their mean size (0.16 eV without RPBE)"}, "reaction_energy_eV": {"rev-vdW-DF2": -0.28, "r²SCAN+rVV10": -0.41, "optB88-vdW": -0.25, "RPBE": -0.09, "range": "0.32 eV, 124% of their mean size (0.16 eV without RPBE)", "signs": "agree"}, "rates": {"about": "By transition-state theory, at kT/h over the highest in free energy of the top and the two sides, with no tunnelling, diffusion or count of equivalent paths. Where two fragments meet, a constant is per site, and is to be multiplied by both coverages. The adsorbate's atoms vibrate harmonically on a rigid slab, with imaginary modes and those under 50 cm⁻¹ raised to that, which understates the entropy of what is loosely bound.", "°C": [200, 300, 400], "forward": {"rev-vdW-DF2_zero_point_change_to_the_top_eV": -0.02, "rev-vdW-DF2_prefactor_over_the_top_at_300_°C_per_s": "3.9e+12", "log10_rate_constant_per_s": {"rev-vdW-DF2": [4.0, 5.5, 6.5], "r²SCAN+rVV10": [2.4, 4.2, 5.5], "optB88-vdW": [4.1, 5.6, 6.6], "RPBE": [3.3, 4.9, 6.0], "range": [1.7, 1.4, 1.1], "range_without_RPBE": [1.7, 1.4, 1.1]}}, "backward": {"rev-vdW-DF2_zero_point_change_to_the_top_eV": -0.01, "rev-vdW-DF2_prefactor_over_the_top_at_300_°C_per_s": "6.9e+12", "log10_rate_constant_per_s": {"rev-vdW-DF2": [1.1, 3.2, 4.6], "r²SCAN+rVV10": [-1.8, 0.7, 2.5], "optB88-vdW": [1.6, 3.5, 4.9], "RPBE": [2.5, 4.3, 5.6], "range": [4.3, 3.6, 3.1], "range_without_RPBE": [3.4, 2.8, 2.4]}}}, "in_rev-vdW-DF2": {"apart": {"SiOCH(CH2N(CH3)2)(CH3)*": "N to 1 Si; Si to 2 Ni and 2 Si", "dmap*": "O to 1 Si; N to 1 Si", "Si*": "Si to 2 Ni and 3 Si"}, "along_the_path": {"before": {"eV_against_the_top_on_the_structures_mesh": -0.6, "parting_O19–Si20_Å": 1.67, "bonded": "Si to 2 Ni and 2 Si"}, "top": {"eV_against_the_top_on_the_structures_mesh": 0.0, "parting_O19–Si20_Å": 1.73, "bonded": "N to 1 Ni; Si to 1 Ni and 2 Si"}, "after": {"eV_against_the_top_on_the_structures_mesh": -0.87, "parting_O19–Si20_Å": 3.2, "bonded": "N to 1 Ni; O to 1 Si; Si to 2 Ni and 2 Si"}}, "at_the_top": {"bonds_to_the_slab_Å": {"N10–Ni(s)": [2.22], "Si20–Ni(s)": [2.21], "Si20–Si(s)": [2.32, 2.9]}, "own_bonds_Å": {"C1–C5": 1.52, "C5–C7": 1.53, "C7–N10": 1.49, "N10–C11": 1.48, "N10–C15": 1.48, "C5–O19": 1.45, "O19–Si20": 1.73}, "bader_charge_e": 0.11, "bader_charges_e": {"C1": 0.02, "C5": 0.45, "C7": 0.3, "N10": -0.93, "C11": 0.29, "C15": 0.29, "O19": -1.31, "Si20": 0.85}, "work_function_eV": {"clean": 5.01, "with_it": 3.77}, "d_band_centre_of_the_bonded_atoms_when_clean_eV": -1.77, "largest_move_of_a_slab_atom_Å": 0.42, "wavenumbers_cm-1": "97i 58 65 84 112 141 161 195 211 249 276 302 310 337 352 373 436 448 494 513 648 830 861 915 917 990 1001 1032 1080 1087 1114 1144 1161 1214 1264 1289 1314 1354 1366 1386 1409 1418 1423 1433 1434 1441 1444 1449 2812 2867 2874 2884 2938 2974 2977 2998 3010 3013 3016 3035", "structure_Å": "C1 0.00 0.00 4.12; H2 -0.93 0.03 4.71; H3 0.82 0.40 4.74; H4 0.23 -1.05 3.88; C5 -0.14 0.83 2.86; H6 0.79 0.76 2.26; C7 -0.46 2.30 3.13; H8 -0.47 2.49 4.22; H9 -1.48 2.51 2.75; N10 0.47 3.28 2.50; C11 -0.03 4.62 2.85; H12 -0.08 4.73 3.96; H13 0.65 5.39 2.45; H14 -1.02 4.78 2.42; C15 1.81 3.11 3.11; H16 2.47 3.91 2.75; H17 2.25 2.15 2.82; H18 1.73 3.16 4.21; O19 -1.22 0.31 2.04; Si20 -1.18 -1.23 1.25; Ni(s) 0.64 3.12 0.29; Si(s) -0.98 -3.83 -0.01; Si(s) -3.15 -1.11 0.02; Ni(s) 0.50 -2.06 0.07"}}, "run_times": ["a search for a fragment's poses with the learned potential PET-MAD (100 atoms): 945 s on 16 vCPUs (AMD EPYC).", "a search for a step's saddles with the learned potential PET-MAD (100 atoms): 1,294 s on 16 vCPUs (AMD EPYC).", "rev-vdW-DF2 search for a saddle and its ends in our DFT code, with the learned potential PET-MAD choosing the steps, 2 runs (100 atoms): 571 to 632 s each on 16 vCPUs (AMD EPYC).", "rev-vdW-DF2 relaxation of a slab in our DFT code (80 atoms): 40 s on 16 vCPUs (Intel Xeon).", "rev-vdW-DF2 single point on a slab in our DFT code, with a search for lower electronic states, 3 runs (80 to 100 atoms): 38 to 545 s each on 16 vCPUs (Intel Xeon).", "r²SCAN+rVV10 single point on a slab in our DFT code, with a search for lower electronic states, 2 runs (80 to 100 atoms): 379 to 477 s each on 16 vCPUs (Intel Xeon).", "optB88-vdW single point on a slab in our DFT code, with a search for lower electronic states, 2 runs (80 to 100 atoms): 35 to 45 s each on 16 vCPUs (AMD EPYC).", "RPBE single point on a slab in our DFT code, with a search for lower electronic states, 2 runs (80 to 100 atoms): 28 to 79 s each on 16 vCPUs (AMD EPYC).", "searches for saddles and their ends with a learned potential, and not DFT (100 atoms): 29 s on one shared H100.", "rev-vdW-DF2 force constants of an adsorbate by finite differences in our DFT code, 4 runs (100 atoms): 457 to 2,570 s each on 16 vCPUs (AMD EPYC, Intel Xeon)."]}